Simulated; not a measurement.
{"formula": "LiAlTe2", "space_group": "I-42d", "property": "point defect", "of": {"defect": "Te on Al's site"}, "method": {"name": "r²SCAN+rVV10 supercell at one k-point, searched from several starting structures in PBEsol, corrected for its size, and set against HSE06's band edges", "program": "VASP 6.6.1, with our DFT code for the band edges and the permittivity, and pydefect 0.10.1 for the correction"}, "notes": ["Charges from +3 to −3 were calculated, in a supercell of 48 atoms whose images lie 11.6 Å apart. There, at one mean-value k-point, away from Γ, VASP relaxed 30 defect structures with PBEsol, and then, with r²SCAN+rVV10, the best at each charge that the defect held. A relaxation stops, often at its first step in the second functional, once it is predicted to gain under 4 meV more in the first or 8 meV in the second, and that gain is counted. One that runs out of steps may have up to 50 meV left. The size correction (after Kumagai and Oba) uses a static permittivity of 7.4 to 8.0 by axis.", "The remaining notes are on the crystal's structure and ground state.", "The gap in r²SCAN+rVV10 is typically 20 to 30% too narrow, by our tests.", "With spin–orbit coupling a gap in r²SCAN+rVV10 is usually too narrow, so it needn't be nearer the real one than the gap without."], "caution": "Some of these results are doubtful; see the notes after them.", "structure": {"cell": {"a": 6.35, "c": 11.766}, "sites": [["Li", "4a", 0, 0, 0], ["Al", "4b", 0, 0, 0.5], ["Te", "8d", 0.2669, 0.25, 0.125]], "relaxed_in": "r²SCAN+rVV10", "starting_structure": "a measured one from the Crystallography Open Database"}, "values": {"host_band_gap_eV": 3.08, "stable_charges": [3, 1, 0, -1, -2, -3], "transition_levels": [{"charges": "+3/+1", "above_valence_band_eV": 0.04, "below_conduction_band_eV": 3.05}, {"charges": "+1/0", "above_valence_band_eV": 1.01, "below_conduction_band_eV": 2.07}, {"charges": "0/-1", "above_valence_band_eV": 1.51, "below_conduction_band_eV": 1.57}, {"charges": "-1/-2", "above_valence_band_eV": 2.44, "below_conduction_band_eV": 0.64}, {"charges": "-2/-3", "above_valence_band_eV": 2.67, "below_conduction_band_eV": 0.41}], "formation_energy_with_fermi_level_at_valence_band_top_eV": {"+3": 0.53, "+2": 0.86, "+1": 0.6, "0": 1.61, "-1": 3.12, "-2": 5.55, "-3": 8.23}, "formation_energy_with_fermi_level_in_mid_gap_eV": 1.58, "growth_for_these_energies": {"favours_the_defect": "most", "chemical_potentials_from_elements_at_0_K_eV": {"Te": 0.0, "Al": -1.54}, "in_equilibrium_with": ["elemental Te", "solid Li₂Te from the Materials Project"]}, "opposite_growth": {"chemical_potentials_from_elements_at_0_K_eV": {"Te": -1.03, "Al": 0.0}, "in_equilibrium_with": ["elemental Al", "solid Li₂Te from the Materials Project"], "adds_to_formation_energy_eV": 2.57}, "unpaired_electrons": {"+3": 0, "+1": 0, "0": 1, "-1": 0, "-2": 1, "-3": 0}, "capture_of_a_carrier": {"charge_before": 0, "captures": "electron", "zero_phonon_line_eV": 1.57, "relaxation_energy_eV": 0.49, "mean_phonon_energy_meV": 22, "huang_rhys_factor": null, "classical_barrier_to_nonradiative_capture_eV": 0.6, "emission_peak_if_radiative_eV": 1.08, "emission_width_at_300_K_eV": 0.39}}, "ground_state": {"method": "r²SCAN+rVV10", "program": "our DFT code", "energy_above_hull_meV_per_atom": 0, "magnetic_order": "none"}, "notes_on_the_results": {"notes": ["Aligned by the mean electrostatic potential, HSE06's valence-band top lies 0.28 eV below r²SCAN+rVV10's, and its conduction-band bottom 0.15 eV above r²SCAN+rVV10's, whose gap is 2.66 eV with the supercell's settings. These values leave out spin–orbit coupling, which narrows the ground state's gap by 0.22 eV. Unless it is said below, a deep level stays put while those edges move, so its depth changes by that edge's shift.", "The level (+3/+1) takes more than one electron at once (negative U), and there the charge +2 lies 0.30 eV higher.", "At a charge of +3, it has 3 Te at 2.80 to 2.83 Å, where Al had 4 Te at 2.62 Å (of which 1 Te is now 3.53 Å away), and one Te atom has moved 1.2 Å away from the defect's site, and two Te have formed a bond of 2.85 Å. At a charge of +1, it has 4 Te at 2.91 to 2.94 Å, where Al had 4 Te at 2.62 Å. At a charge of 0, with one unpaired electron and 87% of the atoms' spin on two Te, it has 4 Te at 2.89 to 3.28 Å, where Al had 4 Te at 2.62 Å, and lies 0.7 Å off the site. At a charge of −1, it has 3 Te at 2.88 to 2.96 Å and 1 Li at 3.47 Å, where Al had 4 Te at 2.62 Å (of which 1 Te is now 3.68 Å away), and lies 1.1 Å off the site. At a charge of −2, with one unpaired electron and 86% of the atoms' spin on two Te, it has 3 Te at 2.91 to 3.32 Å and 3 Li at 3.09 to 3.54 Å, where Al had 4 Te at 2.62 Å (of which 1 Te is now 3.76 Å away), and lies 1.5 Å off the site, and one Te atom has moved 1.0 Å away from the defect's site.", "At a charge of 0 the defect can capture an electron from the conduction-band bottom, which frees 1.57 eV. The atoms then move, by 17.4 amu^½ Å in mass-weighted distance, and give 0.49 eV to phonons, so the emission peaks at 1.08 eV. Of that relaxation, 0.08 eV is the correction for the cell's size, mostly for the ions' polarisation beyond it. The motion and its forces are only those within the cell. By the forces that set off that motion, the phonons' mean energy is 22 meV, and so the Huang–Rhys factor is 22. That makes the band 0.25 eV wide at half its height in the cold, and 0.39 eV at 300 K. The two states' parabolas cross 0.60 eV up, which is the classical barrier to capture without light. Any error in HSE06's gap passes into these energies. Stiff modes rule the phonons' mean energy, and far softer ones the atoms' motion, so that Huang–Rhys factor can't be trusted. In our tests in GaN, this method's emission peaks were 0.15 to 0.9 eV too low.", "That near the valence-band top, and at so high a charge, (+3/+1) may not lie in the gap at all, given the error of the correction for the cell's size.", "With the Fermi level less than 0.34 eV below the conduction-band bottom its energy is below zero, so it would form until it had pushed the Fermi level back.", "The size correction reaches 1.8 eV, so the energy at a charge of +3 and −3 is less sure. The level (+3/+1) lies inside r²SCAN's own valence band, and would leave the gap if it moved with that edge to HSE06's. The charge −2 is stable by only 0.12 eV, which is within this method's error, so it may not be stable at all. Its structure at a charge of −3 isn't described here, and may differ by bonds that are broken or made. Only the nearest neighbours are listed, so longer bonds may be left out. HSE06 often makes so wide a gap too narrow, by a few tenths of an eV or, in the widest, by over 2 eV, so levels may lie further from one edge or both than is given, and one just inside the true gap may be missed. The edges' error also passes into the formation energies of charged states, and of those with a shallow or localised carrier."], "on_the_method": {"known_error": "This sort of defect wasn't checked systematically, but donors' levels deeper than 0.1 eV were 0.4 eV from measured ones on average, and anion vacancies' 0.6 eV; formation energies were 0.5 eV off for Schottky and Frenkel pairs, nearly all in halides, and a like calculation of neutral oxygen vacancies was 0.8 eV off."}}, "run_times": {"this_property": ["Our DFT code, r²SCAN single point, 2 runs (8 atoms): 8 s (36 k-points) and 10 s (200 k-points) on 4 vCPUs (AMD EPYC).", "Our DFT code, r²SCAN single point with band energies, 2 runs (8 atoms, 36 k-points): 7 s (bands at 10 k-points) and 14 s (bands at 49 k-points) on 4 vCPUs (AMD EPYC).", "Our DFT code, HSE06 single point with band energies (8 atoms, 75 k-points, bands at 4 k-points): 49 s on 16 vCPUs (AMD EPYC).", "Our DFT code, r²SCAN single point with band energies (8 atoms, 75 k-points, bands at 4 k-points): 7 s on 4 vCPUs (AMD EPYC).", "Our DFT code, r²SCAN DFPT Γ-point phonons, permittivity and Born charges with their ground state (8 atoms, 75 k-points, further k-points of its own for the field's response): 36 s on 16 vCPUs (AMD EPYC).", "pydefect, finite-size charge corrections, 35 runs: 2 to 3 s each on 4 vCPUs, summing to 90 s.", "Its runs, timed or not, include those on the perfect crystal, and any on an element, but not those behind its hull of competing phases."]}}